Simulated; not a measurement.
{"material": "amorphous Ge₃₄Te₅₇S₉", "family": "selector and phase-change alloys", "design": {"base": "Te", "second": "Ge", "second_percent": 34, "third": "S", "third_percent": 9, "fourth": null, "fourth_percent": 0}, "nominal_atomic_percent": {"Ge": 34.0, "S": 9.0, "Te": 57.0}, "method": "A learned potential (a NEP) cooled 6 melts of about 100 atoms (starting temperature 1200 K) at 0.7 K/ps, under 0.3 GPa, and another, PET-MAD, annealed them. r²SCAN+rVV10 then relaxed each glass's atoms and volume at 0 K. The melts were cooled under a load, which was chosen to bring six trial glasses near their measured densities. So fast a quench leaves more disorder than a real glass has, and the composition may really crystallise or unmix. The cells were relaxed in r²SCAN+rVV10 at one k-point, without spin, first by VASP and then more tightly by our DFT code, which moved a cell's atoms by up to 0.66 Å. The density, the neighbours, the spectrum and HSE06's levels are our DFT code's, of the cells as it left them. The moduli, the formation energy and any dielectric constant are VASP's, of the cells as VASP had left them. A cell counts as relaxed if no force is over 0.15 eV/Å. A learned potential proposes how the ions follow a strain or a field, and directions in which it slides are pinned. That can leave one cell's modulus a fifth too high. The moduli are Voigt's averages, an upper bound. Neighbours are counted within 0.4 Å of the sum of their covalent radii but not across four-membered rings, and their means are over the atoms. The mean bond length averages each kind of bond's median. The formation energy is from the elements' crystals and molecules, whose runs had their own cutoff and k-meshes, with no correction. The electrons' responses are plain r²SCAN's. The spectrum is our DFT code's, of independent electrons on a 2×2×2 mesh, with the empty bands raised by HSE06's shift. Tauc's line is fitted where α is 100,000 to 400,000 per cm. The index is at 1550 nm, from that spectrum alone. The index leaves out the defects' absorption, below the Tauc gap or under 0.25 eV in r²SCAN. A nearly gapless cell's index can be a fifth from the others'. In plain r²SCAN the mean gap of the cells is 0.50 eV at Γ, but 0.35 eV on the spectrum's mesh, so a gap at Γ can overstate a cell's band gap.", "check_against_measurements": {"summary": "Against measurements on chalcogenide films and glasses, this method's mean error, and its root-mean-square error in a change, were: density 3% low and 4% (32 cases, and 1 with no value); Young's modulus 14% low and 20% (32 cases); index 7% high and 11% (18 cases); dielectric constant κ 4% high and 24% (8 cases, and 2 with no value); Tauc gap 22% low and 29% (27 cases). Over amorphous materials of all sorts, they were 1% high and 2% for 50 bond lengths, and 1% high and 13% for 53 coordination numbers. Between like materials the Tauc gap did no better than predicting no change. There were too few cases to judge dielectric constant κ. No formation energy or thermal conductivity was compared. The check didn't have our DFT code's relaxation, spectra and levels, so the errors with those are untested.", "properties": {"density": {"bar": "met", "least_change_taken_as_resolved": "10%"}, "Young's modulus": {"bar": "missed, with an error in a change of 20%, against a bar of 13% and 44% for predicting no change", "least_change_taken_as_resolved": "22%"}, "refractive index": {"bar": "missed, with an error in a change of 11%, against a bar of 3.5% and 22% for predicting no change", "least_change_taken_as_resolved": "13%"}, "mean bond length": {"bar": "missed, with an error in a change of 2.7% among films, against a bar of 2% and 22% for predicting no change", "least_change_taken_as_resolved": "4%"}, "mean coordination number": {"bar": "missed, with an error in a change of 13% (15% among films), against a bar of 10% and 69% for predicting no change", "least_change_taken_as_resolved": "17%"}}, "failed": {"Tauc gap, between like materials": "an error in a change of 29%, against a bar of 9% and 24% for predicting no change"}}, "density_g_per_cm3": {"mean": 5.1, "standard_error": 0.013, "cells": 6}, "youngs_modulus_gpa": null, "refractive_index": null, "static_dielectric_constant": {"mean": 23.101, "standard_error": 0.801, "cells": 3}, "tauc_gap_ev": {"mean": 0.61, "standard_error": 0.043, "cells": 6}, "mean_coordination": {"mean": 2.7, "standard_error": 0.017, "cells": 6}, "mean_bond_length_angstrom": {"mean": 2.603, "standard_error": 0.005, "cells": 6}, "formation_energy_ev_per_atom": {"mean": 0.017, "standard_error": 0.002, "cells": 6}, "reuss_lower_bound_on_youngs_modulus_gpa": null, "neighbours": {"Ge": {"Ge": {"number": 0.275, "median_distance_angstrom": 2.528}, "S": {"number": 0.544, "median_distance_angstrom": 2.254}, "Te": {"number": 2.858, "median_distance_angstrom": 2.643}}, "S": {"Ge": {"number": 2.056, "median_distance_angstrom": 2.254}}, "Te": {"Ge": {"number": 1.705, "median_distance_angstrom": 2.643}, "Te": {"number": 0.509, "median_distance_angstrom": 2.804}}}, "spectrum": {"note": "Near and below the gap it includes the defect states that so fast a quench leaves. There one cell's transition can dominate, and so coarse a mesh can exaggerate it. Points that those lowest transitions dominate are left out.", "photon_energy_ev": [0.1, 1.1, 1.6, 2.1, 2.6, 3.1, 3.6], "epsilon_2": [0.0, 5.457, 9.698, 12.008, 11.739, 11.514, 11.275]}, "each_cells_hse06_gap_between_levels_at_gamma_ev": [0.595, 0.813, 0.68, 0.659, 0.768, 1.09], "hse06_shift_of_the_spectrum_ev": 0.324, "each_cells_refractive_index": [4.141, 3.92, 4.219, null, 4.086, 3.847], "notes_on_the_results": {"why_null": "Values of refractive_index and each_cells_refractive_index that aren't known to be sound are left out. Values of youngs_modulus_gpa and reuss_lower_bound_on_youngs_modulus_gpa that aren't known to be sound are left out.", "remarks": ["Cell 4 gave no response to a field. As VASP had left it, its gap in r²SCAN is under 0.25 eV on the spectrum's finer mesh, which is too narrow for a finite field, and its response is left out.", "HSE06's highest filled and lowest empty levels at Γ may be a defect's.", "HSE06's shift is how much further apart it puts the six levels on each side of the gap, on average, than r²SCAN does.", "Tauc's line is fitted to the cells' mean r²SCAN spectrum of independent electrons, raised by HSE06's shift, where α is 100,000 to 400,000 cm⁻¹.", "The cells that have a spectrum have a mean density of 5.100 g/cm³."]}, "run_times": ["melt and quench on a learned NEP in LAMMPS, and an anneal on PET-MAD-S 1.6, 6 runs (100 atoms): 1,023 to 1,437 s each on 4 vCPUs (AMD EPYC).", "r²SCAN+rVV10 relaxation in our DFT code, 6 runs (100 atoms): 76 to 219 s each on 8 vCPUs (AMD EPYC, Intel Xeon).", "r²SCAN optical spectrum and HSE06 levels in our DFT code, 6 runs (100 atoms): 107 to 246 s each on 16 vCPUs (AMD EPYC, Intel Xeon)."]}